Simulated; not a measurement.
{"material": "amorphous SiO₂/largely crystalline HfO₂ with an oxide layer of Dy, at 10.9×10¹⁴ cations/cm²", "family": "thinner and thicker dipole layers between amorphous silica and largely crystalline hafnia", "design": {"dopant": "Dy", "codopant": null, "share": 50, "cations": 12}, "added_cations_1e14_per_cm2": {"Dy": 10.88}, "method": "Learned potentials made this structure. NEP89 quenched the two films, and PET-MAD relaxed them, and then, with every mass set to 25 u, melted the middle of the stack at 5000 K, held it at 3200 K for 4.5 ps, cooled it to 1400 K in 9 ps and then to 100 K, and relaxed it. r²SCAN in our DFT code at 500 eV (PAW, Γ point, dipole correction) then relaxed it for up to 12 steps, towards 0.12 eV/Å. Atoms tagged 0 stayed where the potentials put them, and those tagged 2 moved as one body. The undoped stacks' and crystalline oxides' values were calculated beforehand in our DFT code, with the same PAW files. A threshold shift is the vacuum step of a blank, which is the same stack with a layer of HfO₂, less this stack's. The learned potential is poor for open 4f shells, so it melted Y in place of Dy, and only the DFT relaxation tells the two apart. There Dy is trivalent, with its 4f electrons held in the core, so their levels are left out of the gap. The blank's layer has as many cations as this one. What HSE06 adds to the blank is taken from a blank with eight. No cell was tested for whether bonds still join the silica to the hafnia.", "check_against_measurements": "At this dose the method failed its check. With La, Al and Y, mean shifts from the blank were 0.37 V off, where predicting no shift gives 0.29, though the three came out in the measured order. From the stack with no layer, which wasn't the check's zero, they were 0.20 V off. The measured values were interpolated or scaled from other doses, and the other elements and quantities are unchecked at this one. Measured with Dy alone, in other stacks: about −0.25 V from a 1 nm cap, of which an unknown share reached the interface (Van Elshocht et al., Journal of Vacuum Science and Technology B 27, 209, 2009).", "limits": "There is no silicon channel, gate metal or fixed charge, and the layer was put at the interface by hand. The potentials have no explicit long-range electrostatics. PET-MAD's energies favour large dipoles more than r²SCAN's do, so it probably exaggerates differences between layers. The slab's free faces can set its gap. The melt's height is fixed by an assumed volume for each oxide, which the added thickness mostly repeats.", "note": "This is one small glass. Its step scatters from glass to glass by 0.6 to 1.2 V, depending on the layer, so only the mean of many is a prediction. A state's shares are as our DFT code divides it among the atoms, and another division would give other shares.", "caution": "Some of these results are doubtful; see the notes after them.", "zero_of_the_shifts": "The blank only adds HfO₂ to HfO₂, which should shift nothing, yet its vacuum step lies 0.41 ± 0.05 V from that of the stack with no layer, for an unknown cause. So the zero of these shifts is unsure by about that much, and those from the blank were mostly more negative than the measured ones.", "threshold_shift_of_all_cells_V": {"mean": -0.648, "standard_error": 0.07, "cells": 127, "mean_from_the_stack_with_no_layer": -0.243}, "r2SCAN": {"vacuum_step_hafnia_less_silica_eV": -1.856, "slab_gap_eV": 3.998, "highest_filled_state_shares": {"Si": 0.0, "O": 0.95, "Hf": 0.0, "Dy": 0.04}, "lowest_empty_state_shares": {"Si": 0.0, "O": 0.39, "Hf": 0.61, "Dy": 0.0}, "threshold_shift_V": 0.541, "largest_force_left_eV_per_angstrom": 0.081, "dopants": {"Dy": {"effective_coordination_number": 5.07, "oxygen_bond_angstrom": 2.253, "share_of_its_oxygens_on_Si": 0.46, "share_of_its_oxygens_on_Hf": 0.41}}, "Si_O_Si_bridges": 40, "oxygens_on_one_Si": 16, "O_O_bonds": 0}, "structure_from_the_learned_potentials": {"cell_angstrom": [10.5, 10.5, 31.0], "elements": "Si Si Si Si O Si O O O O O O O O Si O Si O O O O Si Si O Si O Si Si O Si O Si O O Si O O Si Si O Si O O O Si O Si O O O O O O O O Si O O O Si O O O O O O Si O O O Si O O O O Hf Hf Hf O O Hf O Hf O Hf O O Hf O O Hf Hf O O Hf Hf O O Hf Hf O O O O Hf O O Hf O Hf O O Hf O O O O O O O Hf O O O O Hf Hf O O O O O Hf Hf O O O O O O O O Hf Hf Dy Dy O Dy Dy O Dy O O O Dy O O O Dy Dy O Dy O O O Dy O O O O O Dy O Dy", "tags": "101101010100101010011001100100000010100100011100110111110010110101011110122222222111122111122121111111221112212121212212111211212211122212122222111111111111111111111111111111", "positions_angstrom": [[8.948, 4.043, 17.118], [0.029, 0.477, 6.435], [5.618, 1.245, 11.14], [1.399, 0.906, 10.051], [0.359, 4.674, 5.796], [0.404, 2.5, 12.269], [9.82, 3.483, 7.818], [7.302, 8.058, 11.508], [0.684, 6.24, 8.006], [10.396, 4.518, 17.653], [0.181, 1.954, 5.784], [3.672, 9.9, 8.088], [9.863, 7.517, 10.245], [10.15, 7.222, 5.807], [4.454, 3.912, 9.726], [7.643, 7.976, 5.885], [10.265, 6.207, 9.374], [6.54, 6.491, 7.683], [8.519, 3.264, 5.515], [5.546, 0.2, 9.871], [2.351, 6.166, 12.167], [5.299, 6.483, 8.695], [2.772, 0.63, 7.486], [5.255, 2.43, 16.489], [8.81, 8.422, 11.119], [7.267, 3.893, 7.738], [9.726, 9.904, 8.956], [1.891, 4.944, 11.285], [4.418, 3.445, 8.187], [9.18, 8.419, 6.312], [9.658, 9.838, 5.636], [4.358, 3.107, 6.616], [4.987, 6.878, 5.604], [2.139, 1.494, 8.714], [1.649, 1.601, 14.709], [1.559, 10.446, 6.644], [5.284, 6.926, 13.818], [0.732, 6.16, 6.376], [6.57, 6.749, 6.095], [5.327, 8.049, 9.141], [3.713, 6.039, 6.267], [9.44, 8.628, 7.931], [3.912, 6.239, 7.871], [5.075, 2.715, 10.652], [4.57, 9.438, 9.4], [3.043, 9.131, 13.273], [8.556, 4.02, 8.692], [9.779, 0.637, 7.88], [4.706, 0.408, 12.316], [1.415, 3.796, 12.394], [2.232, 6.563, 5.874], [0.356, 1.952, 10.74], [5.366, 5.295, 9.817], [9.573, 8.488, 12.584], [8.234, 3.346, 10.097], [9.19, 7.366, 13.721], [7.074, 5.351, 5.444], [8.817, 5.601, 9.016], [0.984, 1.357, 13.264], [9.993, 3.36, 6.207], [0.586, 5.236, 10.378], [2.441, 0.629, 11.248], [3.708, 4.437, 5.919], [0.714, 10.0, 9.628], [3.584, 1.677, 6.528], [3.218, 2.004, 14.693], [7.146, 3.866, 6.113], [3.003, 4.251, 10.323], [3.722, 9.026, 10.728], [8.734, 9.817, 10.223], [3.323, 9.991, 11.976], [5.812, 2.971, 5.883], [4.036, 2.841, 21.157], [0.753, 6.718, 25.503], [7.756, 6.718, 25.496], [4.256, 0.099, 24.025], [6.005, 2.764, 25.126], [7.756, 0.101, 24.027], [6.005, 4.234, 23.733], [9.508, 6.763, 23.54], [9.505, 2.763, 25.132], [5.975, 7.203, 16.634], [4.304, 9.53, 20.124], [7.713, 3.016, 21.659], [7.787, 9.896, 19.918], [6.007, 6.762, 23.54], [9.506, 4.234, 23.741], [4.372, 4.471, 19.929], [2.912, 7.979, 19.557], [4.278, 5.566, 21.822], [6.225, 9.161, 16.73], [7.756, 5.349, 24.022], [7.752, 3.911, 25.553], [0.907, 8.016, 21.476], [0.756, 5.351, 24.028], [7.792, 4.495, 20.15], [9.338, 3.143, 19.786], [4.091, 4.844, 17.971], [0.665, 4.19, 19.551], [2.468, 1.545, 21.444], [2.626, 0.235, 19.937], [1.717, 2.812, 18.38], [2.502, 1.514, 23.543], [2.504, 9.487, 23.742], [9.523, 1.834, 21.376], [5.97, 10.171, 15.031], [9.081, 8.453, 20.368], [0.754, 0.101, 24.028], [6.007, 1.511, 23.542], [5.856, 6.986, 21.494], [2.502, 6.765, 23.544], [9.514, 0.603, 19.754], [4.256, 5.35, 24.024], [7.745, 5.915, 21.821], [4.257, 6.716, 25.498], [6.073, 3.218, 19.759], [9.504, 9.486, 23.736], [4.256, 3.909, 25.551], [4.349, 0.369, 21.882], [6.006, 9.483, 23.736], [5.958, 1.837, 21.398], [6.278, 8.584, 20.369], [0.775, 5.56, 21.942], [0.755, 1.469, 25.503], [2.355, 5.148, 15.181], [9.714, 6.858, 21.463], [2.505, 2.763, 25.128], [8.771, 4.753, 15.68], [7.754, 9.16, 25.553], [0.752, 9.161, 25.554], [0.693, 0.404, 21.898], [2.41, 5.28, 19.947], [2.501, 6.818, 21.357], [2.504, 8.014, 25.13], [4.256, 9.158, 25.552], [0.756, 3.911, 25.556], [7.748, 0.414, 21.775], [7.756, 1.468, 25.502], [4.156, 8.128, 21.678], [4.255, 1.467, 25.497], [2.506, 4.236, 23.739], [9.505, 1.514, 23.546], [6.006, 8.012, 25.126], [9.504, 8.012, 25.126], [6.847, 5.769, 14.953], [0.224, 1.398, 17.479], [8.785, 5.841, 13.251], [3.964, 7.092, 17.711], [3.133, 6.922, 14.0], [5.952, 5.781, 19.893], [0.216, 4.776, 14.503], [7.86, 7.894, 14.546], [6.831, 1.587, 12.133], [5.975, 0.644, 19.775], [6.176, 8.73, 13.212], [0.382, 9.668, 17.841], [7.643, 4.353, 18.053], [4.765, 9.244, 18.061], [0.694, 9.537, 19.977], [0.975, 8.769, 16.02], [2.821, 7.82, 16.103], [3.026, 3.556, 16.517], [9.56, 5.631, 19.92], [0.025, 7.197, 14.672], [1.274, 0.357, 15.665], [7.71, 3.692, 12.134], [0.925, 2.819, 15.548], [6.33, 3.844, 13.924], [8.811, 2.383, 16.998], [9.585, 3.094, 12.964], [7.522, 10.158, 17.87], [5.413, 1.852, 14.381], [0.924, 2.826, 21.133], [6.727, 2.092, 17.92]]}, "structure_after_r2SCAN": {"cell_angstrom": [10.5, 10.5, 31.0], "elements": "Si Si Si Si O Si O O O O O O O O Si O Si O O O O Si Si O Si O Si Si O Si O Si O O Si O O Si Si O Si O O O Si O Si O O O O O O O O Si O O O Si O O O O O O Si O O O Si O O O O Hf Hf Hf O O Hf O Hf O Hf O O Hf O O Hf Hf O O Hf Hf O O Hf Hf O O O O Hf O O Hf O Hf O O Hf O O O O O O O Hf O O O O Hf Hf O O O O O Hf Hf O O O O O O O O Hf Hf Dy Dy O Dy Dy O Dy O O O Dy O O O Dy Dy O Dy O O O Dy O O O O O Dy O Dy", "tags": "101101010100101010011001100100000010100100011100110111110010110101011110122222222111122111122121111111221112212121212212111211212211122212122222111111111111111111111111111111", "positions_angstrom": [[9.101, 4.0, 16.777], [0.029, 0.477, 6.435], [5.635, 1.241, 11.08], [1.384, 0.909, 10.028], [0.359, 4.674, 5.796], [0.352, 2.516, 12.174], [9.82, 3.483, 7.818], [7.3, 7.999, 11.346], [0.684, 6.24, 8.006], [10.56, 4.467, 17.293], [0.181, 1.954, 5.784], [3.672, 9.9, 8.088], [9.912, 7.512, 10.244], [10.15, 7.222, 5.807], [4.461, 3.918, 9.713], [7.643, 7.976, 5.885], [10.268, 6.195, 9.36], [6.54, 6.491, 7.683], [8.519, 3.264, 5.515], [5.566, 0.189, 9.825], [2.212, 6.176, 12.117], [5.299, 6.483, 8.695], [2.772, 0.63, 7.486], [5.294, 2.362, 16.273], [8.809, 8.412, 11.054], [7.267, 3.893, 7.738], [9.726, 9.904, 8.956], [1.864, 4.922, 11.227], [4.418, 3.445, 8.187], [9.18, 8.419, 6.312], [9.658, 9.838, 5.636], [4.358, 3.107, 6.616], [4.987, 6.878, 5.604], [2.139, 1.494, 8.714], [1.741, 1.67, 14.478], [1.559, 10.446, 6.644], [5.371, 6.948, 13.579], [0.732, 6.16, 6.376], [6.57, 6.749, 6.095], [5.324, 8.046, 9.135], [3.713, 6.039, 6.267], [9.44, 8.628, 7.931], [3.912, 6.239, 7.871], [5.051, 2.706, 10.637], [4.573, 9.434, 9.38], [2.925, 9.166, 13.224], [8.556, 4.02, 8.692], [9.779, 0.637, 7.88], [4.73, 0.366, 12.25], [1.443, 3.749, 12.324], [2.232, 6.563, 5.874], [0.321, 1.963, 10.654], [5.381, 5.292, 9.817], [9.484, 8.572, 12.55], [8.228, 3.308, 10.068], [9.125, 7.423, 13.671], [7.074, 5.351, 5.444], [8.817, 5.601, 9.016], [0.882, 1.334, 13.15], [9.993, 3.36, 6.207], [0.542, 5.162, 10.337], [2.453, 0.667, 11.21], [3.708, 4.437, 5.919], [0.713, 9.989, 9.636], [3.584, 1.677, 6.528], [3.292, 2.087, 14.319], [7.146, 3.866, 6.113], [3.011, 4.287, 10.287], [3.726, 9.03, 10.714], [8.721, 9.827, 10.202], [3.3, 10.008, 11.938], [5.812, 2.971, 5.883], [4.256, 2.893, 20.783], [0.993, 6.784, 25.092], [7.996, 6.783, 25.085], [4.496, 0.164, 23.615], [6.245, 2.829, 24.715], [7.996, 0.166, 23.616], [6.245, 4.3, 23.323], [9.748, 6.828, 23.13], [9.745, 2.828, 24.722], [6.006, 7.087, 16.385], [4.546, 9.592, 19.714], [7.944, 3.057, 21.278], [8.061, 9.919, 19.52], [6.247, 6.827, 23.13], [9.746, 4.3, 23.331], [4.606, 4.511, 19.551], [3.004, 8.128, 19.208], [4.494, 5.621, 21.427], [6.501, 9.026, 16.369], [7.996, 5.414, 23.612], [7.992, 3.976, 25.143], [1.119, 8.063, 21.148], [0.996, 5.416, 23.618], [8.016, 4.52, 19.77], [9.579, 3.188, 19.42], [4.33, 4.838, 17.607], [0.886, 4.269, 19.215], [2.694, 1.608, 21.027], [2.882, 0.322, 19.512], [1.947, 2.866, 18.109], [2.742, 1.58, 23.133], [2.744, 9.552, 23.331], [9.764, 1.868, 20.982], [6.03, 10.152, 14.819], [9.355, 8.499, 19.967], [0.994, 0.166, 23.618], [6.247, 1.577, 23.132], [6.099, 7.029, 21.086], [2.742, 6.831, 23.134], [9.782, 0.656, 19.345], [4.496, 5.415, 23.614], [7.98, 5.955, 21.428], [4.497, 6.781, 25.088], [6.285, 3.244, 19.406], [9.744, 9.551, 23.326], [4.496, 3.974, 25.141], [4.584, 0.421, 21.482], [6.246, 9.549, 23.326], [6.186, 1.871, 21.006], [6.562, 8.65, 20.049], [1.002, 5.589, 21.501], [0.995, 1.534, 25.093], [2.512, 5.182, 15.003], [9.936, 6.905, 21.055], [2.745, 2.828, 24.718], [8.879, 4.732, 15.367], [7.994, 9.225, 25.143], [0.992, 9.226, 25.144], [0.941, 0.449, 21.488], [2.65, 5.419, 19.486], [2.72, 6.898, 20.953], [2.744, 8.079, 24.719], [4.496, 9.223, 25.142], [0.996, 3.977, 25.145], [8.0, 0.463, 21.368], [7.996, 1.534, 25.092], [4.397, 8.169, 21.234], [4.495, 1.532, 25.087], [2.746, 4.301, 23.329], [9.745, 1.58, 23.136], [6.246, 8.077, 24.715], [9.744, 8.078, 24.716], [6.877, 5.734, 14.8], [0.375, 1.439, 17.252], [8.592, 5.98, 13.114], [4.035, 7.094, 17.428], [3.253, 6.914, 13.828], [6.173, 5.823, 19.498], [0.383, 4.842, 14.341], [7.848, 8.018, 14.557], [6.842, 1.594, 12.074], [6.208, 0.676, 19.38], [6.209, 8.768, 13.006], [0.51, 9.66, 17.479], [7.802, 4.327, 17.707], [5.036, 9.17, 17.736], [0.996, 9.54, 19.58], [1.108, 8.878, 15.624], [2.88, 7.824, 15.848], [3.198, 3.53, 16.267], [9.764, 5.691, 19.502], [-0.01, 7.19, 14.544], [1.532, 0.471, 15.522], [7.695, 3.775, 12.068], [1.047, 2.889, 15.318], [6.3, 3.851, 13.809], [8.952, 2.346, 16.664], [9.58, 3.202, 12.853], [7.739, 10.114, 17.498], [5.456, 1.82, 14.174], [1.148, 2.896, 20.78], [6.877, 2.048, 17.584]]}, "notes_on_the_results": {"known_limit": "Where our DFT code holds a lanthanide's 4f shell in the core, it uses pslibrary's PAW files with an added f projector. That projector was set by agreement with VASP, so a repeat in VASP isn't wholly independent. "}, "run_times": ["melt and quench of 2 cells with the learned potential PET-MAD, 64 runs (174 atoms): 2,479 to 5,408 s each on 4 vCPUs (AMD EPYC, Intel Xeon).", "r²SCAN relaxation in our DFT code, 127 runs (174 atoms): 151 to 1,354 s each on 16 vCPUs (AMD EPYC, Intel Xeon).", "HSE06 single point in our DFT code, 4 runs (174 atoms): 646 to 1,273 s each on 16 vCPUs (AMD EPYC, Intel Xeon)."]}